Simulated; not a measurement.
{"step": "CH3NC* → CH2NC* + H*", "face": "δ-Ni₂Si(100)", "about": "Part of a network of reactions for the thermal atomic layer deposition of Ni2Si on itself. The slab was cut from the crystal at rev-vdW-DF2's lattice (a = 5.016, b = 3.715, c = 7.040 Å), and is 6.9 Å thick, with its lowest 44% of atoms held and Ni outermost. In rev-vdW-DF2 it had the lowest surface energy, by only 1 to 3%, of 57 endings of 9 low-index faces that aren't polar, each in its smallest cell, at chemical potentials midway between those of the film's equilibria with its two neighbouring solids. In rev-vdW-DF2's tests of this slab with Cl, CO and an adatom, a finer k-mesh than the energies' moved an energy of adsorption by up to 0.007 eV (0.5%), a wider cell (where the site was the same) by 0.009 eV (0.7%), and more held layers by 0.07 eV (5.0%), where the percentages are of those energies' mean size. The film is taken to be this form of the crystal, though it may grow in another, or be amorphous.", "method": "Plane-wave PAW DFT in our DFT code. rev-vdW-DF2 made the structures and vibrations, from starts that learned potentials proposed, and r²SCAN+rVV10, optB88-vdW and RPBE are single points on those structures. optB88-vdW is close kin to rev-vdW-DF2, so their agreement shows little, and RPBE has no dispersion, so it binds large fragments too weakly. A star marks what is adsorbed. Each fragment is alone in its cell on a clean face, where a film that grows is crowded and rough. Energies are electronic, with no zero-point energy unless they say so. The slab is Ni48Si24, with its lowest 32 atoms held, in a cell of 1.05 nm² by 25 Å, with a dipole correction. Its k-mesh is 2×2 shifted for structures and 3×3 for energies, which are extrapolated from a Gaussian smearing of 0.2 eV. Each energy had a search for lower electronic states. rev-vdW-DF2's also tested for a magnet, and the other methods have spin only where it found one. Wavenumbers are with the slab held still, so by the reduced mass the stretch of a bond to one of its atoms is too low, by up to about half where that atom is much the lighter. Reactants and products are each at their lowest found, and apart, from runs that aren't among those timed here. Atoms count as bonded within 1.22 times the sum of their covalent radii plus 0.1 Å, and hollows of different stacking aren't told apart.", "search": "The learned potential PET-MAD began 18 scans and 40 guesses with the bonds half made, and refined the lowest, which it also tried at 24 other places. Another learned potential climbed from 32 copies of the lowest tops. DFT tried 1 of the lowest paths, and a lower one may exist. Moves between sites and conformers are taken to be faster than the step. One calculator jumped between all these structures, which is the likely cause of any warning on its trajectory's energy.", "known_errors": ["Against 15 barriers of small molecules on Ru, Rh, Ir and NiAl, derived from measurements (three are those of functionals that match molecular beams, one of them RPBE), the mean absolute error was 0.41 eV (46% of the mean size) in rev-vdW-DF2, 0.50 (55%) in r²SCAN+rVV10, 0.35 (39%) in optB88-vdW and 0.16 (18%) in RPBE. On average rev-vdW-DF2 put the 7 from the gas 0.56 eV (77%) too low, the 5 splittings on the surface 0.29 eV (31%) too low and the 3 recombinations 0.28 eV (22%) too high. In rev-vdW-DF2, 29 differences between them of over 0.2 eV (0.87 on average) were 58% off, and 86% had the right sign. So rev-vdW-DF2 missed our pass mark (0.2 eV and 25%, with differences under 50% off and 85% right in sign). RPBE met it. Trends between faces are barely tested. No measured case had a halogen, a precursor or a large ligand, or was on Mo or a silicide.", "A random 162 steps were searched again on PET-MAD alone, about three times as hard and from another seed. In rev-vdW-DF2 its top was over 0.1 eV lower (about 14% of a typical barrier) in 24, and that much higher in 11. Only 10 of the lower ones were converged saddles that lead to the products, and those were at most 0.5 eV lower.", "As a test of the program alone, VASP made r²SCAN+rVV10 single points on the same structures for 1099 steps of smaller fragments without spin. Its barriers differed from our DFT code's by a mean 0.004 eV (0.6% of their mean size), and by at most 0.03."], "outcome": "The top is a saddle that was converged on DFT's forces, with a negative curvature along its mode. DFT relaxations from its two sides gave the structures before and after it. Those could stop at 0.05 eV/Å, so either may be a shelf and no true minimum.", "top_above_the_reactants_eV": {"rev-vdW-DF2": 0.99, "r²SCAN+rVV10": 1.02, "optB88-vdW": 1.05, "RPBE": 1.1, "range": "0.11 eV, 11% of their mean size (0.06 eV without RPBE)"}, "reaction_energy_eV": {"rev-vdW-DF2": 0.57, "r²SCAN+rVV10": 0.59, "optB88-vdW": 0.58, "RPBE": 0.66, "range": "0.09 eV, 15% of their mean size (0.02 eV without RPBE)", "signs": "agree"}, "rates": {"about": "By transition-state theory, at kT/h over the highest in free energy of the top and the two sides, with no tunnelling, diffusion or count of equivalent paths. Where two fragments meet, a constant is per site, and is to be multiplied by both coverages. The adsorbate's atoms vibrate harmonically on a rigid slab, with imaginary modes and those under 50 cm⁻¹ raised to that, which understates the entropy of what is loosely bound.", "°C": [200, 300, 400], "forward": {"rev-vdW-DF2_zero_point_change_to_the_top_eV": -0.16, "rev-vdW-DF2_prefactor_over_the_top_at_300_°C_per_s": "1.9e+12", "log10_rate_constant_per_s": {"rev-vdW-DF2": [3.4, 5.0, 6.1], "r²SCAN+rVV10": [3.1, 4.7, 5.9], "optB88-vdW": [2.7, 4.4, 5.6], "RPBE": [2.2, 4.0, 5.3], "range": [1.2, 1.0, 0.8], "range_without_RPBE": [0.7, 0.6, 0.5]}}, "backward": {"rev-vdW-DF2_zero_point_change_to_the_top_eV": -0.01, "rev-vdW-DF2_prefactor_over_the_top_at_300_°C_per_s": "6.3e+12", "log10_rate_constant_per_s": {"rev-vdW-DF2": [8.4, 9.2, 9.7], "r²SCAN+rVV10": [8.3, 9.2, 9.7], "optB88-vdW": [7.8, 8.7, 9.4], "RPBE": [8.2, 9.0, 9.6], "range": [0.6, 0.5, 0.3], "range_without_RPBE": [0.6, 0.5, 0.3]}}}, "in_rev-vdW-DF2": {"apart": {"CH3NC*": "C to 1 Ni; N to 1 Ni", "CH2NC*": "C to 1 Ni (×2)", "H*": "H to 2 Ni"}, "along_the_path": {"before": {"eV_against_the_top_on_the_structures_mesh": -0.91, "parting_C3–H6_Å": 1.1, "bonded": "C to 1 Ni"}, "top": {"eV_against_the_top_on_the_structures_mesh": 0.0, "parting_C3–H6_Å": 1.61, "bonded": "C to 1 Ni (×2); H to 1 Ni"}, "after": {"eV_against_the_top_on_the_structures_mesh": -0.39, "parting_C3–H6_Å": 2.46, "bonded": "C to 1 Ni (×2); H to 2 Ni"}}, "at_the_top": {"bonds_to_the_slab_Å": {"C1–Ni(s)": [1.8], "C3–Ni(s)": [2.12], "H6–Ni(s)": [1.54]}, "own_bonds_Å": {"C1–N2": 1.19, "N2–C3": 1.41, "C3–H4": 1.1, "C3–H5": 1.1}, "bader_charge_e": -0.29, "bader_charges_e": {"C1": 0.71, "N2": -1.38, "C3": 0.28, "H4": 0.08, "H5": 0.06, "H6": -0.04}, "work_function_eV": {"clean": 4.95, "with_it": 4.68}, "d_band_centre_of_the_bonded_atoms_when_clean_eV": -1.33, "largest_move_of_a_slab_atom_Å": 0.29, "wavenumbers_cm-1": "905i 85 149 174 328 336 375 393 591 668 995 1061 1154 1408 1727 1977 2976 3022", "structure_Å": "C1 0.00 0.00 1.61; N2 0.76 -0.66 2.25; C3 1.88 -1.51 2.17; H4 1.61 -2.56 2.38; H5 2.66 -1.20 2.87; H6 2.80 -0.89 1.01; Ni(s) -0.68 0.63 0.06; Ni(s) 2.10 -1.92 0.10"}}, "run_times": ["a search for a fragment's poses with the learned potential PET-MAD (78 atoms): 627 s on 16 vCPUs (AMD EPYC).", "a search for a step's saddles with the learned potential PET-MAD (78 atoms): 732 s on 16 vCPUs (AMD EPYC).", "rev-vdW-DF2 search for a saddle and its ends in our DFT code, with the learned potential PET-MAD choosing the steps (78 atoms): 1,045 s on 16 vCPUs (Intel Xeon).", "rev-vdW-DF2 relaxation of a slab in our DFT code (72 atoms): 23 s on 16 vCPUs (AMD EPYC).", "rev-vdW-DF2 single point on a slab in our DFT code, with a search for lower electronic states, 3 runs (72 to 78 atoms): 17 to 283 s each on 16 vCPUs (AMD EPYC).", "r²SCAN+rVV10 single point on a slab in our DFT code, with a search for lower electronic states, 2 runs (72 to 78 atoms): 100 to 207 s each on 16 vCPUs (AMD EPYC, Intel Xeon).", "optB88-vdW single point on a slab in our DFT code, with a search for lower electronic states, 2 runs (72 to 78 atoms): 37 to 104 s each on 16 vCPUs (AMD EPYC, Intel Xeon).", "RPBE single point on a slab in our DFT code, with a search for lower electronic states, 2 runs (72 to 78 atoms): 30 to 283 s each on 16 vCPUs (AMD EPYC, Intel Xeon).", "searches for saddles and their ends with a learned potential, and not DFT (78 atoms): 28 s on one shared H100.", "rev-vdW-DF2 force constants of an adsorbate by finite differences in our DFT code (78 atoms): 445 s on 16 vCPUs (AMD EPYC)."]}